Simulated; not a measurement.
{"fragment": "CH3NCH2", "formula": "C2H5N", "covered_by": "N*, 20 in the cell, or 14.8 a nm²", "face": "Mo₃Si(110)", "about": "Part of a network of reactions for the thermal atomic layer deposition of Mo3Si on itself. The slab was cut from the crystal at rev-vdW-DF2's lattice (a = 4.891 Å), and is 6.7 Å thick, with its lowest 44% of atoms held and Si outermost. In rev-vdW-DF2 it had the lowest surface energy of 15 endings of 5 low-index faces that aren't polar, each in its smallest cell, at chemical potentials midway between those of the film's equilibria with its two neighbouring solids. In rev-vdW-DF2's tests of this slab with Cl, CO and an adatom, a finer k-mesh than the energies' moved an energy of adsorption by up to 0.008 eV (0.5%), a wider cell (where the site was the same) by 0.005 eV (0.3%), and more held layers by 0.05 eV (3.1%), where the percentages are of those energies' mean size.", "method": "Plane-wave PAW DFT in our DFT code. rev-vdW-DF2 made the structures and vibrations, from starts that learned potentials proposed, and r²SCAN+rVV10, optB88-vdW and RPBE are single points on those structures. optB88-vdW is close kin to rev-vdW-DF2, so their agreement shows little. RPBE has no dispersion, so it binds large fragments too weakly, to the slab and to each other. A star marks what is adsorbed. Energies are electronic, with no zero-point energy unless they say so. PET-MAD ran with D3 dispersion. The slab is Mo48Si24, with its lowest 32 atoms held, in a cell of 1.35 nm² by 25 Å, with a dipole correction. Its k-mesh is 2×2 shifted for structures and 3×3 shifted for energies, which are extrapolated from a Gaussian smearing of 0.2 eV. Each energy had a search for lower electronic states. rev-vdW-DF2's also tested for a magnet, and the other methods have spin only where it found one. In a bond or a structure the slab's atoms are marked (s) and the layer's (l), and z is from the slab's highest atom under the layer alone. Atoms count as bonded within 1.22 times the sum of their covalent radii plus 0.1 Å, and hollows of different stacking aren't told apart. Wavenumbers are with the slab held still, so by the reduced mass the stretch of a bond to one of its atoms is too low, by up to about half where that atom is much the lighter. The layer is held still too, so the stretch of a heavy atom's bond to one of its light atoms can be several times too low. The layer's copies are spectators, and whatever the equation names is added to them. Every structure has that same count, which stay whole on the slab but are arranged anew, and its energy is taken against the layer alone, as its own search arranged it, which needn't be the lowest way. What is added can squeeze the spectators into the rest of a small cell, which can cost more than on a wide face at this coverage. Only a metal atom that is added, bare or in a complex, may bond to spectators, and not if one of its ligands is their like. Any other bond to one counts as another species, and so as another step. Whether such a layer would form, or last at a process's temperature, isn't tested here.", "the_layer_alone_in_rev-vdW-DF2": {"copies_by_their_bonds": {"N to 2 Mo and 2 Si": 5, "N to 1 Mo and 1 Si": 5, "N to 4 Mo": 3, "N to 2 Mo and 1 Si": 2, "N to 4 Mo and 1 Si": 2, "N to 3 Mo and 1 Si": 2, "N to 1 Mo and 2 Si": 1}, "copies_under_a_slab_atom": 4, "it_rebuilds_the_face": "It moves atoms of the slab by up to about 1.5 Å."}, "known_errors": ["Against 9 binding energies of H, O and small molecules on Ru, Rh and Ir, derived from measurements, the mean absolute error was 0.33 eV (29% of the mean size) in rev-vdW-DF2, 0.49 (43%) in r²SCAN+rVV10, 0.33 (29%) in optB88-vdW and 0.29 (25%) in RPBE. In rev-vdW-DF2, all of them were too strong. RPBE's error is mostly that of NH₃ and two alkanes, which it binds too weakly or not at all. In rev-vdW-DF2, 7 differences between them of over 0.2 eV (0.61 on average) were 25% off, and 100% had the right sign. So rev-vdW-DF2 missed our pass mark (0.2 eV and 25%, with differences under 50% off and 85% right in sign). Trends between faces are barely tested. No measured case had a halogen, a precursor or a large ligand, or was on Mo or a compound.", "That check is of clean faces. Among spectators only two values were checked, water's binding among O on Ru and CO's barrier to burning among O on Rh (with 0.44 of a layer, against the measured 0.5), and the mean absolute error was 0.18 eV (20% of the mean size) in rev-vdW-DF2, 0.33 (37%) in r²SCAN+rVV10, 0.18 (21%) in optB88-vdW and 0.27 (30%) in RPBE. These are too few for a pass.", "A lower arrangement may exist. A fragment that is no step's reactant has seldom had such a start.", "Of 161 random states and tops on covered faces, a search twice as long from another seed found one lower by over 0.1 eV for 29 (18%), by 1.12 eV at most, and only a higher one for 25. It found one for 1 of the 2 that had none.", "In 14 random cases with no spin in the narrower cells, VASP's r²SCAN+rVV10 gave the saddles' heights over their two ends within 0.008 eV of this program's on average (1.0% of their mean size), and 0.04 eV at worst."], "search": "The learned potential PET-MAD relaxed 120 starts, and then 96 changes to the lowest. Some were set aside, as two spectators came within bonding distance (53 starts); one of the slab's atoms left its site (1 start). Another learned potential relaxed the lowest again. DFT relaxed 3 of the proposed structures.", "reaction": "CH3NCH2(g) → CH3NCH2*", "its_energy_eV": {"covered": {"r²SCAN+rVV10": -3.15, "optB88-vdW": -2.41, "RPBE": -1.64, "signs": "agree"}, "clean": {"rev-vdW-DF2": -1.68, "r²SCAN+rVV10": -1.74, "optB88-vdW": -1.66, "RPBE": -0.68}}, "rise_from_the_clean_face_eV": {"r²SCAN+rVV10": -1.41, "optB88-vdW": -0.75, "RPBE": -0.95, "signs": "agree"}, "in_rev-vdW-DF2": {"bonded": "C to 1 Si; N to 1 Si", "bonded_on_the_clean_face": "C to 1 Mo; N to 1 Mo and 1 Si", "bonds_to_the_slab_Å": {"C1–Si(s)": [1.91], "N4–Si(s)": [1.71]}, "own_bonds_Å": {"C1–H2": 1.11, "C1–H3": 1.1, "C1–N4": 1.47, "N4–C5": 1.46, "C5–H6": 1.1, "C5–H7": 1.1, "C5–H8": 1.1}, "bader_charge_e": -1.28, "bader_charges_e": {"C1": -0.33, "H2": 0.04, "H3": 0.05, "N4": -1.44, "C5": 0.34, "H6": 0.01, "H7": 0.03, "H8": 0.01}, "work_function_eV": {"the_layer_alone": 5.25, "with_it": 4.83}, "to_the_nearest_spectators_Å": ["H7–N(l) 2.49", "N4–N(l) 2.88", "N4–N(l) 2.89"], "structure_Å": "C1 0.00 0.00 1.34; H2 -0.93 0.49 1.67; H3 0.27 -0.77 2.08; N4 1.05 1.03 1.21; C5 0.99 2.01 2.29; H6 1.81 2.74 2.18; H7 0.03 2.56 2.26; H8 1.10 1.52 3.27; Si(s) -0.41 -0.89 -0.30; Si(s) 2.16 1.18 -0.08; N(l) -0.43 3.33 -0.06; N(l) 3.26 -0.12 -0.24; N(l) 2.55 2.85 -0.45"}, "doubts": ["Some of these results are doubtful; see the notes after them."], "notes_on_the_results": {"doubts": ["CH3NCH2*, with the layer, moves an atom of the slab by about 1.56 Å, so it doesn't simply lie on the face as that was cut."]}, "run_times": ["a search for a fragment's layers with the learned potential PET-MAD (100 atoms): 3,204 s on 16 vCPUs (AMD EPYC).", "anneals by molecular dynamics, and relaxations with a learned potential, and not DFT (92 atoms): 135 s on one shared H100.", "relaxations with a learned potential, and not DFT, 2 runs (92 to 100 atoms): 1 to 2 s each on one shared H100.", "rev-vdW-DF2 relaxation of a slab in our DFT code, 8 runs (92 to 100 atoms): 107 to 480 s each on 16 vCPUs (AMD EPYC, Intel Xeon).", "rev-vdW-DF2 single point on a slab in our DFT code, with a search for lower electronic states, 6 runs (92 to 100 atoms): 39 to 1,594 s each on 16 vCPUs (AMD EPYC, Intel Xeon).", "a search for a fragment's poses with the learned potential PET-MAD (80 atoms): 365 s on 16 vCPUs (Intel Xeon).", "a search for a fragment's poses among spectators with the learned potential PET-MAD (100 atoms): 1,033 s on 16 vCPUs (AMD EPYC).", "r²SCAN+rVV10 single point on a slab in our DFT code, with a search for lower electronic states, 3 runs (92 to 100 atoms): 252 to 445 s each on 16 vCPUs (AMD EPYC, Intel Xeon).", "optB88-vdW single point on a slab in our DFT code, with a search for lower electronic states, 3 runs (92 to 100 atoms): 55 to 156 s each on 16 vCPUs (AMD EPYC, Intel Xeon).", "RPBE single point on a slab in our DFT code, with a search for lower electronic states, 3 runs (92 to 100 atoms): 73 to 102 s each on 16 vCPUs (AMD EPYC, Intel Xeon).", "rev-vdW-DF2 force constants of an adsorbate by finite differences in our DFT code, 2 runs (100 atoms): 905 to 1,291 s each on 16 vCPUs (Intel Xeon)."]}